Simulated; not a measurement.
{"material": "amorphous Si₀.₇Zr₀.₃O₂ on GaN", "family": "amorphous insulators on GaN and silicon carbide", "design": {"channel": "GaN", "host": "Si", "guest": "Zr", "share": 0.3, "nitrogen": 0}, "what": "one periodic stack of amorphous Si₀.₇Zr₀.₃O₂ and GaN(0001), with two interfaces", "formula": "Ga120Zr12H18N120O89Si28", "method": "Quenched from the melt with the learned potential PET-MAD, and partly relaxed in r²SCAN with the channel's inner planes held. The barriers use this stack's line-up, HSE06 edges for the channel, and dielectric-dependent PBE0 edges for the vibrating glass. The channel is two mirrored halves, whose backs are capped with hydrogen and face each other across a gap.", "check_against_measurements": {"summary": "Barriers for holes were compared with 18 photoemission values from three groups, mostly of simple oxides on GaN. A change of insulator within one group's values was 0.63 eV off, against 1.03 eV for predicting no change, but among the metal oxides alone it was hardly better than predicting no change. Barriers for electrons failed the same check (1.6 eV off, no better than no change), and oxynitrides, the interface's own dipole and the other properties are unchecked.", "properties": {"barrier for holes": {"bar": "missed, with an error in a change of 0.63 eV, where 0.5 was allowed and predicting no change gives 1.03", "least_change_taken_as_resolved": "0.65 eV"}}, "failed": {"barrier for electrons": "an error in a change of 1.63 eV, against a bar of 0.50 and 1.60 for predicting no change"}}, "known_limit": "Against 12 measured cases on GaN and SiC, ten of this method's conduction edges were within about 0.8 eV, as often high as low. MgO's was about 3 eV too low, and that of an oxide of Al and Ti 1.5 eV too high. So a change in the barrier for electrons between insulators was no better than predicting none.", "caveats": ["By our own rule, a cell is partly crystallised if its cations' strongest Bragg peak is over half a perfect crystal's. Glassy ones have 0.15 to 0.4 of it, and some lie between.", "The hybrid's gaps of these glasses can miss those of real films by about 2 eV either way. Silica's is 9.9 eV against a measured 8.9 (Afanas'ev and Stesmans, 2000), and MgO's barriers on GaN are 2.3 eV for holes and 0.1 for electrons, against a measured 1.2 and 2.8 (Supardan and colleagues, 2019)."], "against_photoemission": "This very pair wasn't compared. In the check's SiO₂ on GaN, the barrier for holes is within 0.1 eV of the median of 2 series of measurements (whose values span 1.2 eV). This design may miss by another amount.", "quench_ps": 13.8, "partly_crystallised": false, "strongest_bragg_peak_of_the_cations": 0.206, "barriers_ev": {"electrons": 2.998, "holes": 2.038}, "r2scan_gap_at_one_k_point_ev": 2.426, "largest_force_left_ev_angstrom": 0.1, "structure_from_learned_potential": {"lattice_angstrom": [[9.567, 5.524, 0.0], [-9.567, 5.524, 0.0], [0.0, 0.0, 48.048]], "sites_fractional": [["Ga", 0.9991, 0.5046, 0.5774], ["Ga", 0.1767, 0.8427, 0.5833], ["Ga", 0.0088, 0.9999, 0.587], ["Ga", 0.1514, 0.3232, 0.5836], ["Ga", 0.3307, 0.6617, 0.5847], ["Ga", 0.338, 0.1689, 0.5841], ["Ga", 0.4983, 0.4966, 0.5849], ["Ga", 0.6612, 0.8296, 0.5858], ["Ga", 0.5076, 0.0055, 0.5832], ["Ga", 0.6647, 0.3327, 0.5842], ["Ga", 0.8391, 0.6721, 0.5847], ["Ga", 0.8394, 0.1696, 0.5828], ["N", 0.1681, 0.6682, 0.57], ["N", 0.3427, 0.0062, 0.5693], ["N", 0.1675, 0.1675, 0.5709], ["N", 0.3256, 0.4923, 0.572], ["N", 0.4965, 0.8293, 0.5712], ["N", 0.5012, 0.3353, 0.5702], ["N", 0.668, 0.6677, 0.572], ["N", 0.8346, 0.9962, 0.5733], ["N", 0.6757, 0.175, 0.569], ["N", 0.8315, 0.5024, 0.5708], ["N", 0.0058, 0.8349, 0.5703], ["N", 0.9987, 0.3393, 0.5682], ["Ga", 0.1685, 0.6684, 0.5292], ["Ga", 0.335, 0.0013, 0.5295], ["Ga", 0.1668, 0.1662, 0.5303], ["Ga", 0.3322, 0.4987, 0.5307], ["Ga", 0.4997, 0.8329, 0.5303], ["Ga", 0.4997, 0.3333, 0.5301], ["Ga", 0.6668, 0.667, 0.5308], ["Ga", 0.8337, 0.9985, 0.5311], ["Ga", 0.6678, 0.1682, 0.5294], ["Ga", 0.8312, 0.5001, 0.5295], ["Ga", 0.0009, 0.8338, 0.5302], ["Ga", 0.0, 0.3332, 0.5282], ["N", 0.0, 0.5, 0.5166], ["N", 0.1667, 0.8333, 0.5166], ["N", 0.0, 0.0, 0.5166], ["N", 0.1667, 0.3333, 0.5166], ["N", 0.3333, 0.6667, 0.5166], ["N", 0.3333, 0.1667, 0.5166], ["N", 0.5, 0.5, 0.5166], ["N", 0.6667, 0.8333, 0.5166], ["N", 0.5, 0.0, 0.5166], ["N", 0.6667, 0.3333, 0.5166], ["N", 0.8333, 0.6667, 0.5166], ["N", 0.8333, 0.1667, 0.5166], ["Ga", 0.0, 0.5, 0.4758], ["Ga", 0.1667, 0.8333, 0.4758], ["Ga", 0.0, 0.0, 0.4758], ["Ga", 0.1667, 0.3333, 0.4758], ["Ga", 0.3333, 0.6667, 0.4758], ["Ga", 0.3333, 0.1667, 0.4758], ["Ga", 0.5, 0.5, 0.4758], ["Ga", 0.6667, 0.8333, 0.4758], ["Ga", 0.5, 0.0, 0.4758], ["Ga", 0.6667, 0.3333, 0.4758], ["Ga", 0.8333, 0.6667, 0.4758], ["Ga", 0.8333, 0.1667, 0.4758], ["N", 0.1667, 0.6667, 0.4625], ["N", 0.3333, 1.0, 0.4625], ["N", 0.1667, 0.1667, 0.4625], ["N", 0.3333, 0.5, 0.4625], ["N", 0.5, 0.8333, 0.4625], ["N", 0.5, 0.3333, 0.4625], ["N", 0.6667, 0.6667, 0.4625], ["N", 0.8333, 1.0, 0.4625], ["N", 0.6667, 0.1667, 0.4625], ["N", 0.8333, 0.5, 0.4625], ["N", 0.0, 0.8333, 0.4625], ["N", 1.0, 0.3333, 0.4625], ["Ga", 0.1667, 0.6667, 0.4218], ["Ga", 0.3333, 1.0, 0.4218], ["Ga", 0.1667, 0.1667, 0.4218], ["Ga", 0.3333, 0.5, 0.4218], ["Ga", 0.5, 0.8333, 0.4218], ["Ga", 0.5, 0.3333, 0.4218], ["Ga", 0.6667, 0.6667, 0.4218], ["Ga", 0.8333, 1.0, 0.4218], ["Ga", 0.6667, 0.1667, 0.4218], ["Ga", 0.8333, 0.5, 0.4218], ["Ga", 0.0, 0.8333, 0.4218], ["Ga", 1.0, 0.3333, 0.4218], ["N", 0.0, 0.5, 0.4085], ["N", 0.1667, 0.8333, 0.4085], ["N", 0.0, 0.0, 0.4085], ["N", 0.1667, 0.3333, 0.4085], ["N", 0.3333, 0.6667, 0.4085], ["N", 0.3333, 0.1667, 0.4085], ["N", 0.5, 0.5, 0.4085], ["N", 0.6667, 0.8333, 0.4085], ["N", 0.5, 0.0, 0.4085], ["N", 0.6667, 0.3333, 0.4085], ["N", 0.8333, 0.6667, 0.4085], ["N", 0.8333, 0.1667, 0.4085], ["Ga", 0.0, 0.5, 0.3677], ["Ga", 0.1667, 0.8333, 0.3677], ["Ga", 0.0, 0.0, 0.3677], ["Ga", 0.1667, 0.3333, 0.3677], ["Ga", 0.3333, 0.6667, 0.3677], ["Ga", 0.3333, 0.1667, 0.3677], ["Ga", 0.5, 0.5, 0.3677], ["Ga", 0.6667, 0.8333, 0.3677], ["Ga", 0.5, 0.0, 0.3677], ["Ga", 0.6667, 0.3333, 0.3677], ["Ga", 0.8333, 0.6667, 0.3677], ["Ga", 0.8333, 0.1667, 0.3677], ["N", 0.1667, 0.6667, 0.3544], ["N", 0.3333, 1.0, 0.3544], ["N", 0.1667, 0.1667, 0.3544], ["N", 0.3333, 0.5, 0.3544], ["N", 0.5, 0.8333, 0.3544], ["N", 0.5, 0.3333, 0.3544], ["N", 0.6667, 0.6667, 0.3544], ["N", 0.8333, 1.0, 0.3544], ["N", 0.6667, 0.1667, 0.3544], ["N", 0.8333, 0.5, 0.3544], ["N", 0.0, 0.8333, 0.3544], ["N", 1.0, 0.3333, 0.3544], ["H", 0.3333, 1.0, 0.3332], ["H", 0.1667, 0.1667, 0.3332], ["H", 0.3333, 0.5, 0.3332], ["H", 0.5, 0.8333, 0.3332], ["H", 0.6667, 0.6667, 0.3332], ["H", 0.6667, 0.1667, 0.3332], ["H", 0.8333, 0.5, 0.3332], ["H", 0.0, 0.8333, 0.3332], ["H", 1.0, 0.3333, 0.3332], ["Ga", 0.9963, 0.4933, 0.9997], ["Ga", 0.17, 0.8351, 0.9986], ["Ga", 0.0031, 0.9999, 0.0008], ["Ga", 0.1805, 0.3414, 0.9962], ["Ga", 0.3298, 0.6671, 0.0011], ["Ga", 0.3325, 0.1698, 0.0007], ["Ga", 0.5115, 0.5055, 0.0023], ["Ga", 0.6676, 0.8351, 0.0042], ["Ga", 0.5006, 0.0054, 0.0005], ["Ga", 0.6609, 0.3334, 0.0014], ["Ga", 0.8247, 0.6535, 0.9945], ["Ga", 0.8396, 0.1676, 0.0015], ["N", 0.1605, 0.6642, 0.0133], ["N", 0.3342, 0.003, 0.0139], ["N", 0.1652, 0.1705, 0.0133], ["N", 0.3421, 0.505, 0.0133], ["N", 0.5003, 0.8368, 0.0127], ["N", 0.4977, 0.3328, 0.0153], ["N", 0.6764, 0.6777, 0.0152], ["N", 0.834, 0.0004, 0.0141], ["N", 0.6716, 0.1684, 0.0132], ["N", 0.8311, 0.4977, 0.013], ["N", 0.9968, 0.8269, 0.0106], ["N", 0.0083, 0.3329, 0.0124], ["Ga", 0.165, 0.6666, 0.0538], ["Ga", 0.3328, 0.0005, 0.0541], ["Ga", 0.1667, 0.1682, 0.0536], ["Ga", 0.334, 0.4997, 0.0538], ["Ga", 0.4995, 0.8337, 0.0543], ["Ga", 0.4994, 0.3327, 0.0549], ["Ga", 0.669, 0.6677, 0.0549], ["Ga", 0.8342, 0.0004, 0.0548], ["Ga", 0.6674, 0.1672, 0.0541], ["Ga", 0.8333, 0.5009, 0.0535], ["Ga", 0.9987, 0.8309, 0.0524], ["Ga", 0.0025, 0.334, 0.0535], ["N", 0.0, 0.5, 0.0674], ["N", 0.1667, 0.8333, 0.0674], ["N", 0.0, 0.0, 0.0674], ["N", 0.1667, 0.3333, 0.0674], ["N", 0.3333, 0.6667, 0.0674], ["N", 0.3333, 0.1667, 0.0674], ["N", 0.5, 0.5, 0.0674], ["N", 0.6667, 0.8333, 0.0674], ["N", 0.5, 0.0, 0.0674], ["N", 0.6667, 0.3333, 0.0674], ["N", 0.8333, 0.6667, 0.0674], ["N", 0.8333, 0.1667, 0.0674], ["Ga", 0.0, 0.5, 0.1081], ["Ga", 0.1667, 0.8333, 0.1081], ["Ga", 0.0, 0.0, 0.1081], ["Ga", 0.1667, 0.3333, 0.1081], ["Ga", 0.3333, 0.6667, 0.1081], ["Ga", 0.3333, 0.1667, 0.1081], ["Ga", 0.5, 0.5, 0.1081], ["Ga", 0.6667, 0.8333, 0.1081], ["Ga", 0.5, 0.0, 0.1081], ["Ga", 0.6667, 0.3333, 0.1081], ["Ga", 0.8333, 0.6667, 0.1081], ["Ga", 0.8333, 0.1667, 0.1081], ["N", 0.1667, 0.6667, 0.1214], ["N", 0.3333, 1.0, 0.1214], ["N", 0.1667, 0.1667, 0.1214], ["N", 0.3333, 0.5, 0.1214], ["N", 0.5, 0.8333, 0.1214], ["N", 0.5, 0.3333, 0.1214], ["N", 0.6667, 0.6667, 0.1214], ["N", 0.8333, 1.0, 0.1214], ["N", 0.6667, 0.1667, 0.1214], ["N", 0.8333, 0.5, 0.1214], ["N", 0.0, 0.8333, 0.1214], ["N", 1.0, 0.3333, 0.1214], ["Ga", 0.1667, 0.6667, 0.1622], ["Ga", 0.3333, 1.0, 0.1622], ["Ga", 0.1667, 0.1667, 0.1622], ["Ga", 0.3333, 0.5, 0.1622], ["Ga", 0.5, 0.8333, 0.1622], ["Ga", 0.5, 0.3333, 0.1622], ["Ga", 0.6667, 0.6667, 0.1622], ["Ga", 0.8333, 1.0, 0.1622], ["Ga", 0.6667, 0.1667, 0.1622], ["Ga", 0.8333, 0.5, 0.1622], ["Ga", 0.0, 0.8333, 0.1622], ["Ga", 1.0, 0.3333, 0.1622], ["N", 0.0, 0.5, 0.1755], ["N", 0.1667, 0.8333, 0.1755], ["N", 0.0, 0.0, 0.1755], ["N", 0.1667, 0.3333, 0.1755], ["N", 0.3333, 0.6667, 0.1755], ["N", 0.3333, 0.1667, 0.1755], ["N", 0.5, 0.5, 0.1755], ["N", 0.6667, 0.8333, 0.1755], ["N", 0.5, 0.0, 0.1755], ["N", 0.6667, 0.3333, 0.1755], ["N", 0.8333, 0.6667, 0.1755], ["N", 0.8333, 0.1667, 0.1755], ["Ga", 0.0, 0.5, 0.2162], ["Ga", 0.1667, 0.8333, 0.2162], ["Ga", 0.0, 0.0, 0.2162], ["Ga", 0.1667, 0.3333, 0.2162], ["Ga", 0.3333, 0.6667, 0.2162], ["Ga", 0.3333, 0.1667, 0.2162], ["Ga", 0.5, 0.5, 0.2162], ["Ga", 0.6667, 0.8333, 0.2162], ["Ga", 0.5, 0.0, 0.2162], ["Ga", 0.6667, 0.3333, 0.2162], ["Ga", 0.8333, 0.6667, 0.2162], ["Ga", 0.8333, 0.1667, 0.2162], ["N", 0.1667, 0.6667, 0.2295], ["N", 0.3333, 1.0, 0.2295], ["N", 0.1667, 0.1667, 0.2295], ["N", 0.3333, 0.5, 0.2295], ["N", 0.5, 0.8333, 0.2295], ["N", 0.5, 0.3333, 0.2295], ["N", 0.6667, 0.6667, 0.2295], ["N", 0.8333, 1.0, 0.2295], ["N", 0.6667, 0.1667, 0.2295], ["N", 0.8333, 0.5, 0.2295], ["N", 0.0, 0.8333, 0.2295], ["N", 1.0, 0.3333, 0.2295], ["H", 0.3333, 1.0, 0.2508], ["H", 0.1667, 0.1667, 0.2508], ["H", 0.3333, 0.5, 0.2508], ["H", 0.5, 0.8333, 0.2508], ["H", 0.6667, 0.6667, 0.2508], ["H", 0.6667, 0.1667, 0.2508], ["H", 0.8333, 0.5, 0.2508], ["H", 0.0, 0.8333, 0.2508], ["H", 1.0, 0.3333, 0.2508], ["Zr", 0.5926, 0.1179, 0.7071], ["O", 0.0802, 0.9258, 0.7327], ["Si", 0.0862, 0.7026, 0.8482], ["O", 0.2107, 0.4118, 0.8398], ["O", 0.8034, 0.4983, 0.6627], ["Zr", 0.432, 0.3447, 0.7167], ["O", 0.7227, 0.2388, 0.7368], ["Zr", 0.6989, 0.3689, 0.7607], ["O", 0.3921, 0.0964, 0.8136], ["O", 0.0516, 0.6047, 0.9177], ["O", 0.821, 0.1297, 0.961], ["Zr", 0.7522, 0.6174, 0.6971], ["O", 0.9715, 0.7371, 0.6774], ["O", 0.9825, 0.0111, 0.9636], ["O", 0.5335, 0.4966, 0.6869], ["Si", 0.1498, 0.5905, 0.7359], ["O", 0.2145, 0.0829, 0.7759], ["O", 0.8661, 0.3266, 0.6355], ["O", 0.0359, 0.2913, 0.6695], ["O", 0.039, 0.9537, 0.8845], ["O", 0.3813, 0.858, 0.9203], ["O", 0.4654, 0.8277, 0.8116], ["Zr", 0.1633, 0.8687, 0.7004], ["O", 0.9096, 0.0558, 0.9151], ["Si", 0.3096, 0.5551, 0.9447], ["O", 0.6296, 0.5397, 0.9725], ["O", 0.5841, 0.8253, 0.902], ["O", 0.1945, 0.2025, 0.6543], ["Zr", 0.0077, 0.3132, 0.7615], ["O", 0.4971, 0.2759, 0.7726], ["Si", 0.9272, 0.6464, 0.6481], ["Zr", 0.4683, 0.986, 0.8302], ["Si", 0.3287, 0.2014, 0.9319], ["O", 0.8799, 0.6286, 0.9563], ["O", 0.6631, 0.2325, 0.6728], ["O", 0.2353, 0.2869, 0.7054], ["Si", 0.8523, 0.9186, 0.8067], ["O", 0.3153, 0.657, 0.7358], ["O", 0.8058, 0.0702, 0.6492], ["Si", 0.1353, 0.5602, 0.8962], ["O", 0.9286, 0.9099, 0.7779], ["O", 0.9444, 0.1277, 0.7477], ["O", 0.0514, 0.6201, 0.8191], ["O", 0.2598, 0.558, 0.9129], ["Si", 0.2171, 0.7124, 0.6354], ["Zr", 0.5014, 0.6734, 0.7321], ["O", 0.9479, 0.9179, 0.8324], ["O", 0.9504, 0.4331, 0.9625], ["O", 0.493, 0.5117, 0.6221], ["O", 0.3419, 0.1459, 0.621], ["O", 0.1668, 0.8758, 0.8445], ["O", 0.0477, 0.6135, 0.6363], ["O", 0.0646, 0.9812, 0.6216], ["O", 0.6785, 0.985, 0.7141], ["O", 0.0443, 0.4056, 0.883], ["Si", 0.9288, 0.5312, 0.9402], ["O", 0.677, 0.4607, 0.7268], ["O", 0.7101, 0.8623, 0.9506], ["O", 0.189, 0.1769, 0.9158], ["O", 0.4513, 0.1766, 0.716], ["Zr", 0.6456, 0.4861, 0.9346], ["O", 0.6303, 0.3053, 0.9636], ["O", 0.5054, 0.0256, 0.9618], ["Si", 0.4119, 0.8226, 0.6833], ["O", 0.693, 0.7933, 0.8123], ["Zr", 0.8454, 0.9747, 0.7214], ["Zr", 0.5359, 0.6279, 0.654], ["O", 0.2258, 0.4033, 0.9596], ["O", 0.338, 0.3036, 0.8102], ["O", 0.2146, 0.9876, 0.6669], ["Si", 0.2877, 0.419, 0.81], ["O", 0.8543, 0.0661, 0.8057], ["O", 0.0678, 0.427, 0.7271], ["O", 0.4252, 0.5743, 0.8065], ["O", 0.3182, 0.2084, 0.965], ["O", 0.4466, 0.4873, 0.7438], ["O", 0.9888, 0.059, 0.6922], ["O", 0.3028, 0.6697, 0.9642], ["O", 0.4788, 0.615, 0.9407], ["O", 0.0891, 0.802, 0.7801], ["O", 0.001, 0.221, 0.6131], ["O", 0.632, 0.0836, 0.9103], ["O", 0.933, 0.2825, 0.8374], ["Si", 0.0516, 0.0959, 0.897], ["O", 0.7885, 0.4146, 0.922], ["Si", 0.0205, 0.8722, 0.8559], ["O", 0.1713, 0.3724, 0.7857], ["O", 0.6643, 0.1262, 0.8253], ["Si", 0.6164, 0.7424, 0.9258], ["Si", 0.7348, 0.3407, 0.6478], ["O", 0.6991, 0.6672, 0.9148], ["Si", 0.5343, 0.7386, 0.7997], ["O", 0.4574, 0.7052, 0.6877], ["Si", 0.516, 0.9263, 0.8997], ["Si", 0.3555, 0.9501, 0.9432], ["Si", 0.081, 0.9332, 0.7668], ["Si", 0.8205, 0.189, 0.8141], ["O", 0.6143, 0.0508, 0.6152], ["O", 0.5373, 0.9408, 0.6643], ["O", 0.6494, 0.3424, 0.6215], ["O", 0.2994, 0.6362, 0.6234], ["Si", 0.2042, 0.0734, 0.6402], ["O", 0.9462, 0.7013, 0.861], ["O", 0.4632, 0.3432, 0.9203], ["O", 0.3877, 0.9135, 0.7068], ["O", 0.2593, 0.7517, 0.6681], ["O", 0.092, 0.5696, 0.7686], ["O", 0.3552, 0.0728, 0.9247], ["Zr", 0.7075, 0.2118, 0.9413], ["Si", 0.1158, 0.2097, 0.6821], ["Si", 0.0655, 0.3237, 0.857], ["O", 0.8494, 0.5469, 0.7794], ["O", 0.7264, 0.7169, 0.665], ["Si", 0.3598, 0.19, 0.7928], ["O", 0.567, 0.7742, 0.7671], ["O", 0.0576, 0.1857, 0.8702], ["Si", 0.6463, 0.9707, 0.639], ["O", 0.1028, 0.6858, 0.7194], ["O", 0.2549, 0.8483, 0.6174], ["O", 0.2189, 0.8711, 0.962], ["O", 0.8435, 0.2877, 0.787], ["O", 0.6223, 0.8223, 0.6258], ["Si", 0.8602, 0.0128, 0.947], ["O", 0.7329, 0.7526, 0.7222], ["Si", 0.0138, 0.6352, 0.7867], ["O", 0.1747, 0.663, 0.8693], ["O", 0.865, 0.6844, 0.622], ["O", 0.4686, 0.9388, 0.8692], ["Si", 0.9335, 0.2293, 0.6431]]}, "structure_after_r2scan": {"lattice_angstrom": [[9.567, 5.524, 0.0], [-9.567, 5.524, 0.0], [0.0, 0.0, 48.048]], "sites_fractional": [["Ga", 0.9975, 0.5025, 0.5782], ["Ga", 0.1753, 0.8402, 0.5834], ["Ga", 0.0061, 0.9973, 0.5871], ["Ga", 0.1498, 0.3212, 0.5834], ["Ga", 0.3283, 0.6594, 0.5844], ["Ga", 0.3365, 0.1663, 0.5845], ["Ga", 0.4962, 0.4945, 0.5847], ["Ga", 0.6596, 0.8268, 0.5857], ["Ga", 0.5087, 0.0044, 0.5829], ["Ga", 0.6631, 0.3309, 0.584], ["Ga", 0.8368, 0.6697, 0.5846], ["Ga", 0.835, 0.1647, 0.5842], ["N", 0.1661, 0.6661, 0.5698], ["N", 0.3419, 0.0039, 0.5696], ["N", 0.1659, 0.1653, 0.5712], ["N", 0.3242, 0.4908, 0.5717], ["N", 0.4952, 0.8272, 0.5711], ["N", 0.499, 0.3328, 0.5703], ["N", 0.6659, 0.6653, 0.5718], ["N", 0.8325, 0.9933, 0.5731], ["N", 0.6744, 0.1737, 0.5689], ["N", 0.8301, 0.5003, 0.5708], ["N", 0.0042, 0.8326, 0.5705], ["N", 0.996, 0.3362, 0.5689], ["Ga", 0.1679, 0.668, 0.5293], ["Ga", 0.335, 0.0011, 0.5297], ["Ga", 0.1667, 0.1659, 0.5304], ["Ga", 0.332, 0.4985, 0.5306], ["Ga", 0.4996, 0.8326, 0.5303], ["Ga", 0.4994, 0.333, 0.5302], ["Ga", 0.6666, 0.6668, 0.5308], ["Ga", 0.8334, 0.9982, 0.5312], ["Ga", 0.668, 0.1682, 0.5294], ["Ga", 0.8313, 0.4999, 0.5296], ["Ga", 0.0007, 0.8336, 0.5303], ["Ga", 0.9995, 0.3329, 0.5286], ["N", 0.0, 0.5, 0.5166], ["N", 0.1667, 0.8333, 0.5166], ["N", 0.0, 0.0, 0.5166], ["N", 0.1667, 0.3333, 0.5166], ["N", 0.3333, 0.6667, 0.5166], ["N", 0.3333, 0.1667, 0.5166], ["N", 0.5, 0.5, 0.5166], ["N", 0.6667, 0.8333, 0.5166], ["N", 0.5, 0.0, 0.5166], ["N", 0.6667, 0.3333, 0.5166], ["N", 0.8333, 0.6667, 0.5166], ["N", 0.8333, 0.1667, 0.5166], ["Ga", 0.0, 0.5, 0.4758], ["Ga", 0.1667, 0.8333, 0.4758], ["Ga", 0.0, 0.0, 0.4758], ["Ga", 0.1667, 0.3333, 0.4758], ["Ga", 0.3333, 0.6667, 0.4758], ["Ga", 0.3333, 0.1667, 0.4758], ["Ga", 0.5, 0.5, 0.4758], ["Ga", 0.6667, 0.8333, 0.4758], ["Ga", 0.5, 0.0, 0.4758], ["Ga", 0.6667, 0.3333, 0.4758], ["Ga", 0.8333, 0.6667, 0.4758], ["Ga", 0.8333, 0.1667, 0.4758], ["N", 0.1667, 0.6667, 0.4625], ["N", 0.3333, 1.0, 0.4625], ["N", 0.1667, 0.1667, 0.4625], ["N", 0.3333, 0.5, 0.4625], ["N", 0.5, 0.8333, 0.4625], ["N", 0.5, 0.3333, 0.4625], ["N", 0.6667, 0.6667, 0.4625], ["N", 0.8333, 1.0, 0.4625], ["N", 0.6667, 0.1667, 0.4625], ["N", 0.8333, 0.5, 0.4625], ["N", 0.0, 0.8333, 0.4625], ["N", 1.0, 0.3333, 0.4625], ["Ga", 0.1667, 0.6667, 0.4218], ["Ga", 0.3333, 1.0, 0.4218], ["Ga", 0.1667, 0.1667, 0.4218], ["Ga", 0.3333, 0.5, 0.4218], ["Ga", 0.5, 0.8333, 0.4218], ["Ga", 0.5, 0.3333, 0.4218], ["Ga", 0.6667, 0.6667, 0.4218], ["Ga", 0.8333, 1.0, 0.4218], ["Ga", 0.6667, 0.1667, 0.4218], ["Ga", 0.8333, 0.5, 0.4218], ["Ga", 0.0, 0.8333, 0.4218], ["Ga", 1.0, 0.3333, 0.4218], ["N", 0.0, 0.5, 0.4085], ["N", 0.1667, 0.8333, 0.4085], ["N", 0.0, 0.0, 0.4085], ["N", 0.1667, 0.3333, 0.4085], ["N", 0.3333, 0.6667, 0.4085], ["N", 0.3333, 0.1667, 0.4085], ["N", 0.5, 0.5, 0.4085], ["N", 0.6667, 0.8333, 0.4085], ["N", 0.5, 0.0, 0.4085], ["N", 0.6667, 0.3333, 0.4085], ["N", 0.8333, 0.6667, 0.4085], ["N", 0.8333, 0.1667, 0.4085], ["Ga", 0.0, 0.5, 0.3677], ["Ga", 0.1667, 0.8333, 0.3677], ["Ga", 0.0, 0.0, 0.3677], ["Ga", 0.1667, 0.3333, 0.3677], ["Ga", 0.3333, 0.6667, 0.3677], ["Ga", 0.3333, 0.1667, 0.3677], ["Ga", 0.5, 0.5, 0.3677], ["Ga", 0.6667, 0.8333, 0.3677], ["Ga", 0.5, 0.0, 0.3677], ["Ga", 0.6667, 0.3333, 0.3677], ["Ga", 0.8333, 0.6667, 0.3677], ["Ga", 0.8333, 0.1667, 0.3677], ["N", 0.1667, 0.6667, 0.3544], ["N", 0.3333, 1.0, 0.3544], ["N", 0.1667, 0.1667, 0.3544], ["N", 0.3333, 0.5, 0.3544], ["N", 0.5, 0.8333, 0.3544], ["N", 0.5, 0.3333, 0.3544], ["N", 0.6667, 0.6667, 0.3544], ["N", 0.8333, 1.0, 0.3544], ["N", 0.6667, 0.1667, 0.3544], ["N", 0.8333, 0.5, 0.3544], ["N", 0.0, 0.8333, 0.3544], ["N", 1.0, 0.3333, 0.3544], ["H", 0.3333, 1.0, 0.3332], ["H", 0.1667, 0.1667, 0.3332], ["H", 0.3333, 0.5, 0.3332], ["H", 0.5, 0.8333, 0.3332], ["H", 0.6667, 0.6667, 0.3332], ["H", 0.6667, 0.1667, 0.3332], ["H", 0.8333, 0.5, 0.3332], ["H", 0.0, 0.8333, 0.3332], ["H", 1.0, 0.3333, 0.3332], ["Ga", 0.9952, 0.4927, 0.9996], ["Ga", 0.1695, 0.8351, 0.9986], ["Ga", 0.0026, 0.9995, 0.0011], ["Ga", 0.1795, 0.3407, 0.9963], ["Ga", 0.3273, 0.6661, 0.0008], ["Ga", 0.3315, 0.1695, 0.0007], ["Ga", 0.5108, 0.5055, 0.0023], ["Ga", 0.6673, 0.8343, 0.0029], ["Ga", 0.4994, 0.0046, 0.0005], ["Ga", 0.6598, 0.3328, 0.0014], ["Ga", 0.8251, 0.6533, 0.9947], ["Ga", 0.8393, 0.167, 0.0017], ["N", 0.1591, 0.664, 0.0134], ["N", 0.334, 0.0033, 0.0139], ["N", 0.1646, 0.1704, 0.0134], ["N", 0.3414, 0.505, 0.0131], ["N", 0.4993, 0.8354, 0.0122], ["N", 0.497, 0.3325, 0.0152], ["N", 0.6766, 0.6775, 0.0149], ["N", 0.8329, 0.9996, 0.0141], ["N", 0.6711, 0.1679, 0.0131], ["N", 0.8303, 0.497, 0.013], ["N", 0.9969, 0.8271, 0.0108], ["N", 0.0078, 0.3328, 0.0124], ["Ga", 0.1647, 0.6665, 0.0538], ["Ga", 0.3328, 0.0005, 0.0541], ["Ga", 0.1666, 0.1683, 0.0537], ["Ga", 0.3339, 0.4998, 0.0537], ["Ga", 0.4995, 0.8334, 0.054], ["Ga", 0.4992, 0.3326, 0.0548], ["Ga", 0.6691, 0.6681, 0.0547], ["Ga", 0.8337, 0.9999, 0.0547], ["Ga", 0.6673, 0.1671, 0.054], ["Ga", 0.8332, 0.5008, 0.0535], ["Ga", 0.9988, 0.8308, 0.0524], ["Ga", 0.0025, 0.334, 0.0535], ["N", 0.0, 0.5, 0.0674], ["N", 0.1667, 0.8333, 0.0674], ["N", 0.0, 0.0, 0.0674], ["N", 0.1667, 0.3333, 0.0674], ["N", 0.3333, 0.6667, 0.0674], ["N", 0.3333, 0.1667, 0.0674], ["N", 0.5, 0.5, 0.0674], ["N", 0.6667, 0.8333, 0.0674], ["N", 0.5, 0.0, 0.0674], ["N", 0.6667, 0.3333, 0.0674], ["N", 0.8333, 0.6667, 0.0674], ["N", 0.8333, 0.1667, 0.0674], ["Ga", 0.0, 0.5, 0.1081], ["Ga", 0.1667, 0.8333, 0.1081], ["Ga", 0.0, 0.0, 0.1081], ["Ga", 0.1667, 0.3333, 0.1081], ["Ga", 0.3333, 0.6667, 0.1081], ["Ga", 0.3333, 0.1667, 0.1081], ["Ga", 0.5, 0.5, 0.1081], ["Ga", 0.6667, 0.8333, 0.1081], ["Ga", 0.5, 0.0, 0.1081], ["Ga", 0.6667, 0.3333, 0.1081], ["Ga", 0.8333, 0.6667, 0.1081], ["Ga", 0.8333, 0.1667, 0.1081], ["N", 0.1667, 0.6667, 0.1214], ["N", 0.3333, 1.0, 0.1214], ["N", 0.1667, 0.1667, 0.1214], ["N", 0.3333, 0.5, 0.1214], ["N", 0.5, 0.8333, 0.1214], ["N", 0.5, 0.3333, 0.1214], ["N", 0.6667, 0.6667, 0.1214], ["N", 0.8333, 1.0, 0.1214], ["N", 0.6667, 0.1667, 0.1214], ["N", 0.8333, 0.5, 0.1214], ["N", 0.0, 0.8333, 0.1214], ["N", 1.0, 0.3333, 0.1214], ["Ga", 0.1667, 0.6667, 0.1622], ["Ga", 0.3333, 1.0, 0.1622], ["Ga", 0.1667, 0.1667, 0.1622], ["Ga", 0.3333, 0.5, 0.1622], ["Ga", 0.5, 0.8333, 0.1622], ["Ga", 0.5, 0.3333, 0.1622], ["Ga", 0.6667, 0.6667, 0.1622], ["Ga", 0.8333, 1.0, 0.1622], ["Ga", 0.6667, 0.1667, 0.1622], ["Ga", 0.8333, 0.5, 0.1622], ["Ga", 0.0, 0.8333, 0.1622], ["Ga", 1.0, 0.3333, 0.1622], ["N", 0.0, 0.5, 0.1755], ["N", 0.1667, 0.8333, 0.1755], ["N", 0.0, 0.0, 0.1755], ["N", 0.1667, 0.3333, 0.1755], ["N", 0.3333, 0.6667, 0.1755], ["N", 0.3333, 0.1667, 0.1755], ["N", 0.5, 0.5, 0.1755], ["N", 0.6667, 0.8333, 0.1755], ["N", 0.5, 0.0, 0.1755], ["N", 0.6667, 0.3333, 0.1755], ["N", 0.8333, 0.6667, 0.1755], ["N", 0.8333, 0.1667, 0.1755], ["Ga", 0.0, 0.5, 0.2162], ["Ga", 0.1667, 0.8333, 0.2162], ["Ga", 0.0, 0.0, 0.2162], ["Ga", 0.1667, 0.3333, 0.2162], ["Ga", 0.3333, 0.6667, 0.2162], ["Ga", 0.3333, 0.1667, 0.2162], ["Ga", 0.5, 0.5, 0.2162], ["Ga", 0.6667, 0.8333, 0.2162], ["Ga", 0.5, 0.0, 0.2162], ["Ga", 0.6667, 0.3333, 0.2162], ["Ga", 0.8333, 0.6667, 0.2162], ["Ga", 0.8333, 0.1667, 0.2162], ["N", 0.1667, 0.6667, 0.2295], ["N", 0.3333, 1.0, 0.2295], ["N", 0.1667, 0.1667, 0.2295], ["N", 0.3333, 0.5, 0.2295], ["N", 0.5, 0.8333, 0.2295], ["N", 0.5, 0.3333, 0.2295], ["N", 0.6667, 0.6667, 0.2295], ["N", 0.8333, 1.0, 0.2295], ["N", 0.6667, 0.1667, 0.2295], ["N", 0.8333, 0.5, 0.2295], ["N", 0.0, 0.8333, 0.2295], ["N", 1.0, 0.3333, 0.2295], ["H", 0.3333, 1.0, 0.2508], ["H", 0.1667, 0.1667, 0.2508], ["H", 0.3333, 0.5, 0.2508], ["H", 0.5, 0.8333, 0.2508], ["H", 0.6667, 0.6667, 0.2508], ["H", 0.6667, 0.1667, 0.2508], ["H", 0.8333, 0.5, 0.2508], ["H", 0.0, 0.8333, 0.2508], ["H", 1.0, 0.3333, 0.2508], ["Zr", 0.5789, 0.1065, 0.7073], ["O", 0.0668, 0.9118, 0.7328], ["Si", 0.0794, 0.6933, 0.8483], ["O", 0.1994, 0.3997, 0.8393], ["O", 0.7939, 0.4885, 0.6626], ["Zr", 0.4245, 0.3361, 0.7171], ["O", 0.7063, 0.2244, 0.7375], ["Zr", 0.6884, 0.3579, 0.7613], ["O", 0.3825, 0.0822, 0.8125], ["O", 0.0485, 0.5977, 0.9177], ["O", 0.8201, 0.1277, 0.9611], ["Zr", 0.7444, 0.6076, 0.6976], ["O", 0.9633, 0.7262, 0.6769], ["O", 0.9797, 0.0065, 0.9639], ["O", 0.5272, 0.4839, 0.6865], ["Si", 0.1369, 0.5782, 0.7356], ["O", 0.2034, 0.0709, 0.7756], ["O", 0.8575, 0.3155, 0.6372], ["O", 0.0293, 0.2802, 0.6701], ["O", 0.0326, 0.9441, 0.8849], ["O", 0.3806, 0.8563, 0.9208], ["O", 0.4538, 0.8126, 0.8131], ["Zr", 0.1523, 0.8573, 0.7004], ["O", 0.9036, 0.0472, 0.9153], ["Si", 0.3023, 0.5508, 0.9448], ["O", 0.6249, 0.5375, 0.972], ["O", 0.5843, 0.8246, 0.9028], ["O", 0.1906, 0.195, 0.6546], ["Zr", 0.9991, 0.2994, 0.7613], ["O", 0.4839, 0.2661, 0.7719], ["Si", 0.9169, 0.6362, 0.6477], ["Zr", 0.4587, 0.9745, 0.8306], ["Si", 0.3237, 0.1973, 0.9318], ["O", 0.8794, 0.6265, 0.9565], ["O", 0.6485, 0.2213, 0.673], ["O", 0.2272, 0.2765, 0.706], ["Si", 0.8423, 0.9055, 0.8072], ["O", 0.3024, 0.6448, 0.7341], ["O", 0.7958, 0.0584, 0.6516], ["Si", 0.1315, 0.5531, 0.896], ["O", 0.9194, 0.8973, 0.7787], ["O", 0.9298, 0.1126, 0.747], ["O", 0.0447, 0.6104, 0.8193], ["O", 0.2576, 0.5533, 0.9126], ["Si", 0.2069, 0.7028, 0.6352], ["Zr", 0.4921, 0.6681, 0.7322], ["O", 0.9353, 0.9035, 0.8333], ["O", 0.9424, 0.4265, 0.9625], ["O", 0.4885, 0.5051, 0.6219], ["O", 0.3369, 0.1384, 0.6213], ["O", 0.1583, 0.8664, 0.8444], ["O", 0.0366, 0.6037, 0.6348], ["O", 0.0596, 0.9751, 0.6217], ["O", 0.6641, 0.9715, 0.7128], ["O", 0.0397, 0.398, 0.883], ["Si", 0.9253, 0.5278, 0.9402], ["O", 0.6681, 0.45, 0.7272], ["O", 0.707, 0.8594, 0.9521], ["O", 0.1827, 0.1696, 0.9157], ["O", 0.4373, 0.1639, 0.716], ["Zr", 0.6405, 0.4806, 0.9347], ["O", 0.6279, 0.3045, 0.9635], ["O", 0.5041, 0.0259, 0.9619], ["Si", 0.401, 0.8107, 0.6823], ["O", 0.6825, 0.7797, 0.812], ["Zr", 0.8333, 0.9633, 0.7201], ["Zr", 0.5298, 0.6172, 0.6543], ["O", 0.2224, 0.3979, 0.9593], ["O", 0.3261, 0.2885, 0.8106], ["O", 0.2074, 0.9777, 0.6671], ["Si", 0.278, 0.4055, 0.8099], ["O", 0.846, 0.0538, 0.8063], ["O", 0.0516, 0.4142, 0.727], ["O", 0.4161, 0.5603, 0.8064], ["O", 0.3124, 0.201, 0.9648], ["O", 0.4402, 0.4826, 0.7432], ["O", 0.9837, 0.0465, 0.6919], ["O", 0.2849, 0.659, 0.9643], ["O", 0.4732, 0.619, 0.9424], ["O", 0.0812, 0.7906, 0.78], ["O", 0.9881, 0.2092, 0.6138], ["O", 0.6322, 0.0821, 0.9109], ["O", 0.921, 0.2703, 0.8381], ["Si", 0.0451, 0.0867, 0.8971], ["O", 0.785, 0.4122, 0.9218], ["Si", 0.0119, 0.8609, 0.8564], ["O", 0.164, 0.3594, 0.7851], ["O", 0.6539, 0.1139, 0.8245], ["Si", 0.6119, 0.7398, 0.927], ["Si", 0.725, 0.3298, 0.6483], ["O", 0.6928, 0.6633, 0.9159], ["Si", 0.5231, 0.7257, 0.8002], ["O", 0.4511, 0.6971, 0.687], ["Si", 0.5156, 0.9249, 0.9003], ["Si", 0.3545, 0.9502, 0.9432], ["Si", 0.07, 0.9205, 0.7669], ["Si", 0.8118, 0.1768, 0.8143], ["O", 0.6248, 0.0458, 0.614], ["O", 0.5198, 0.9265, 0.6618], ["O", 0.6425, 0.3305, 0.6213], ["O", 0.2901, 0.6284, 0.6227], ["Si", 0.1989, 0.0652, 0.6405], ["O", 0.9398, 0.6904, 0.8615], ["O", 0.4565, 0.3416, 0.9205], ["O", 0.3772, 0.9011, 0.706], ["O", 0.2459, 0.7357, 0.6681], ["O", 0.0864, 0.56, 0.7687], ["O", 0.3543, 0.0714, 0.9241], ["Zr", 0.7073, 0.211, 0.9418], ["Si", 0.1096, 0.1989, 0.6823], ["Si", 0.056, 0.3129, 0.8571], ["O", 0.8427, 0.5348, 0.7796], ["O", 0.7199, 0.7094, 0.6659], ["Si", 0.3485, 0.1772, 0.7925], ["O", 0.5512, 0.7652, 0.7676], ["O", 0.049, 0.1753, 0.8703], ["Si", 0.6407, 0.9596, 0.639], ["O", 0.0883, 0.6736, 0.7196], ["O", 0.2462, 0.8416, 0.618], ["O", 0.2181, 0.8718, 0.9621], ["O", 0.8378, 0.2751, 0.7869], ["O", 0.6187, 0.8125, 0.6257], ["Si", 0.858, 0.0099, 0.9475], ["O", 0.722, 0.7424, 0.7223], ["Si", 0.0071, 0.6244, 0.7869], ["O", 0.1701, 0.6556, 0.8691], ["O", 0.8525, 0.6745, 0.622], ["O", 0.4673, 0.9357, 0.8698], ["Si", 0.9233, 0.2166, 0.6442]]}, "definitions": "The barrier for holes is the channel's valence edge less the insulator's, and that for electrons is the insulator's conduction edge less the channel's. By our own rule, the glass's valence edge passes over one filled level for every 20 anions, which in oxides usually puts it 0.2 to 0.7 eV under the highest, and with nitrogen can put it further. Its conduction edge passes over up to as many empty levels that are spread over fewer than ten atoms.", "run_times": ["r²SCAN and HSE06 on the channel's crystal (4 atoms): 11 s on 16 vCPUs (Intel Xeon).", "melt, quench and vibrations of the glass with PET-MAD, 6 runs (111 atoms): 1,100 to 2,789 s each on 4 vCPUs (AMD EPYC, Intel Xeon).", "r²SCAN relaxation of the glass in the DFT code, 6 runs (111 atoms): 137 to 367 s each on 16 vCPUs (AMD EPYC, Intel Xeon).", "levels of the glass in the DFT code, once with HSE06 and twice with dielectric-dependent PBE0, 6 runs (111 atoms): 236 to 490 s each on 16 vCPUs (AMD EPYC, Intel Xeon).", "melt and quench of the insulator on the channel with PET-MAD, 10 runs (297 atoms): 1,369 to 2,384 s each on 16 vCPUs (AMD EPYC, Intel Xeon).", "r²SCAN relaxation of the stack in the DFT code, 10 runs (387 atoms): 359 to 660 s each on 16 vCPUs (AMD EPYC, Intel Xeon)."]}